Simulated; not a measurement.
{"formula": "Mg7Rh3", "space_group": "C2/m", "property": "optical response and colour of a metal", "method": {"name": "r²SCAN", "program": "dft", "known_error": "In our tests on 21 metals, its reflectance near 633 nm missed the measured one by 4 percentage points in the median, but by 19 to 28 in copper, TiN and AuAl₂, and in an earlier test by 38 in VN."}, "notes": ["The spectrum is that of independent particles, without local fields or spin–orbit coupling. The free electrons' damping isn't calculated, but taken as 0.1 eV. The transitions between bands are smeared by 0.1 eV, and their lifetimes, which would smooth peaks and dips, are left out.", "A reflectance is a flat surface's at normal incidence, and the colour is that of its mirror reflection in daylight. They and ε are means over polarisations. The film is free-standing and has that mean ε, and the sunlight is AM1.5G. The sphere is far smaller than the wavelength, and a value for a range is a mean over photon energy. The dip is the lowest clear local minimum from 390 to 750 nm, and its place is only rough.", "The lowest plasmon is taken as the first energy at which ε₁ rises through zero with an ε₂ under 2, or under 5 if that zero is sharp. The strongest peak of energy loss can lie far higher. Over 8 eV ε₁ often grazes zero, so the plasmon can be many eV wide, and another zero could have counted. Its energy hasn't been tested against measurement."], "structure": {"cell": {"a": 13.939, "b": 4.416, "c": 5.601, "beta": 98.05}, "sites": [["Mg", "2a", 0, 0, 0], ["Mg", "4i", 0.2049, 0, 0.6517], ["Mg", "4i", 0.3692, 0, 0.1102], ["Mg", "4i", 0.4142, 0, 0.6368], ["Rh", "2c", 0, 0, 0.5], ["Rh", "4i", 0.1837, 0, 0.1619]], "relaxed_in": "r²SCAN", "starting_structure": "a calculated one from the Alexandria database"}, "values": {"unscreened_plasma_energy_of_free_electrons_eV": 4.63, "least_unscreened_plasma_energy_over_polarisations_eV": 3.65, "polarisation_of_plasmon_and_onset": "in the direction in which the crystal conducts best", "lowest_plasmon_eV": 13.13, "interband_onset_eV": null, "reflectance_percent": {"450 nm": 50, "550 nm": 55, "633 nm": 53, "650 nm": 53}, "permittivity_at_633_nm": {"ε1": -1.1, "ε2": 15}, "dip_in_reflectance": {"wavelength_nm": 420, "reflectance_percent": 48}, "interband_ε2": {"0.5 eV": 65, "0.75 eV": 36, "1 eV": 26, "1.25 eV": 19, "1.5 eV": 14, "2 eV": 15, "3 eV": 12, "5 eV": 3.9}, "plasmonic_quality_−ε1/ε2_at_633_nm": 0.07, "colour_CIELAB": {"L*": 79, "a*": -3, "b*": 4, "C*": 5}, "sunlight_absorbed_by_an_opaque_piece_percent": 39, "daylight_through_a_10_nm_film_percent": 29, "width_of_hyperbolic_range_eV": 0.0, "absorption_of_a_small_sphere_in_water_um2_per_um3": {"400 to 700 nm": 19, "700 to 1350 nm": 6.5}, "mean_interband_ε2_from_800_to_2500_nm": 28}, "ground_state": {"method": "r²SCAN", "program": "dft", "energy_above_hull_meV_per_atom": 52, "magnetic_order": "none"}, "notes_on_the_results": {"notes": ["The free electrons' plasma energy is 4.63 eV (5.2 along b, 4.9 at 45° from c and 3.7 at 37° from a). The plasmon is given for light polarised in the direction in which the crystal conducts best. With the transitions between bands, the lowest plasmon lies at 13.13 eV, where that polarisation's ε₁ rises through zero and ε₂, with the free electrons' part, is 0.87.", "For light polarised in the direction in which the crystal conducts best, the ε₂ of the transitions between bands is already over 1 at 0.3 eV, the lowest energy that is looked at, so no onset is given. A clear window, in which it stays under 1 just above the plasmon, is looked for only where the plasmon lies under 5 eV.", "At 633 nm, by axis, ε is −6.1 + 14i at 38° from c, −3.8 + 14i along b and 6.6 + 17i at 30° from a. Depending on the polarisation, the reflectance runs from 47 to 58%, a contrast of 12 points by the unrounded values.", "The absorption of a small sphere of it in water has no strong, clear peak between 0.5 and 5 eV, but rises to 131 μm² per μm³ by 5 eV. The sphere's plasmon needs ε₁ near −3.5 and a small ε₂.", "From 1.29 eV to 2.51 eV, ε₁ is negative for one polarisation and positive for another, and that is the widest of several such stretches. But to count as hyperbolic it has to be larger in size than ε₂ in both, and no such range is 0.05 eV wide. Within that stretch it comes nearest at 1.76 eV, where ε is −8.8 + 12i at 39° from c and 6.9 + 15i at 31° from a."]}, "run_times": {"this_property": ["r²SCAN single point with independent-particle optics (10 atoms, 384 k-points, 128 bands, k·p interpolation between the k-points): 38 s on 16 vCPUs (AMD EPYC)."]}}